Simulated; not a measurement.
{"formula": "Ba2ZnBi2", "space_group": "Ibam", "property": "point defect", "of": {"defect": "Al on Zn's site"}, "method": {"name": "HSE06 supercell at one k-point, with the atoms held where r²SCAN+rVV10 left them after a search in PBEsol, and corrected for its size", "program": "VASP 6.6.1, with our DFT code for the band gap and the permittivities, and pydefect 0.10.1 for the correction"}, "notes": ["Charges from +1 to −1 were calculated, in a supercell of 50 atoms whose images lie 13.4 Å apart. There, at one mean-value k-point, away from Γ, VASP relaxed eight defect structures with PBEsol, and then, with r²SCAN+rVV10, the best at each charge that the defect held. A relaxation stops, often at its first step in the second functional, once it is predicted to gain under 4 meV more in the first or 8 meV in the second, and that gain is counted. One that runs out of steps may have up to 50 meV left. The size correction (after Kumagai and Oba) uses a static permittivity of 17 to 26 by axis.", "Only the nearest neighbours are listed, so longer bonds may be left out.", "A shallow level's depth isn't the hybrid's own, since the model takes its mass and permittivity from the study in r²SCAN.", "The remaining notes are on the crystal's structure and ground state.", "Without spin–orbit coupling, the gap in r²SCAN+rVV10 of a compound of Pb, Bi or Po can be far wider than the real one, as it is in PbTe and Bi₂Te₃.", "With spin–orbit coupling a gap in r²SCAN+rVV10 is usually too narrow, so it needn't be nearer the real one than the gap without."], "caution": "Some of these results are doubtful; see the notes after them.", "structure": {"cell": {"a": 7.299, "b": 14.372, "c": 7.096}, "sites": [["Ba", "8j", 0.207, 0.3647, 0], ["Zn", "4a", 0, 0, 0.25], ["Bi", "8j", 0.2088, 0.1129, 0]], "relaxed_in": "r²SCAN+rVV10", "starting_structure": "a measured one from the Crystallography Open Database"}, "values": {"host_band_gap_eV": 0.55, "stable_charges": [1, 0], "transition_levels": [{"charges": "+1/0", "above_valence_band_eV": 0.53, "below_conduction_band_eV": 0.02, "kind": "shallow donor"}]}, "ground_state": {"method": "r²SCAN+rVV10", "program": "our DFT code", "energy_above_hull_meV_per_atom": 0, "magnetic_order": "none"}, "notes_on_the_results": {"notes": ["VASP then ran HSE06 on two of the defect's structures and on the perfect cell, with the atoms held. Those are the states that were stable in r²SCAN or might become so, and the hybrid hasn't tested any other charge. The valence-band top is the perfect cell's highest level, moved by r²SCAN's step from its k-point to the true top, and the gap of 0.6 eV is HSE06's by our DFT code. Spin–orbit coupling is left out, and may narrow that gap by up to about 1 eV.", "As the Fermi level rises through the gap, the defect's charge goes from +1 to 0. (+1/0) is shallow: no deeper state of its electron was found, and a hydrogen-like model with a calculated band mass of 0.61 free-electron masses binds it by roughly 0.02 eV. No negative state was found to be stable in the gap.", "Counting from the valence-band top, the study from r²SCAN+rVV10's energies, in the same gap, has (+1/0) shallow, about 0.02 eV from the conduction-band bottom by a hydrogen-like model.", "At a charge of +1, it has 4 Bi at 2.82 Å and 4 Ba at 3.51 Å, where Zn had 4 Bi at 2.85 Å and 4 Ba at 3.39 Å.", "In HSE06 some of the charge is in a band at a charge of 0, so that state is left out.", "These further numbers aren't settled. A state at a charge of 0 isn't counted, since some of the charge is in a band. If it is counted, then by HSE06's own states, at +1 and 0, (+1/0) lies 0.25 eV inside the conduction band. The energy of so spread an electron depends on the cell. At its one k-point, the perfect crystal's lowest empty level lies 0.45 eV above the conduction-band bottom, and the electron gains up to 0.07 eV by exchange with itself.", "The remaining notes are on the crystal's structure and ground state.", "Spin–orbit coupling takes the ground state's density of states at the Fermi level from 0.00 to 0.07 per eV per atom."], "on_the_method": {"known_error": "Twenty donors' levels were 0.13 eV from measured ones on average, but the eight deeper than 0.1 eV were 0.3 off and the worst 1.2."}}, "run_times": {"this_property": ["Our DFT code, r²SCAN single point, 2 runs (10 atoms): 9 s (32 k-points) and 12 s (120 k-points) on 4 vCPUs (AMD EPYC).", "Our DFT code, r²SCAN single point with band energies (10 atoms, 72 k-points, bands at 80 k-points): 10 s on 16 vCPUs (AMD EPYC).", "Our DFT code, r²SCAN single point with band energies (10 atoms, 72 k-points, bands at 22 k-points): 17 s on 4 vCPUs (AMD EPYC).", "Our DFT code, HSE06 single point with band energies (10 atoms, 48 k-points, bands at 2 k-points): 96 s on 16 vCPUs (Intel Xeon).", "Our DFT code, r²SCAN single point with band energies (10 atoms, 48 k-points, bands at 4 k-points): 13 s on 4 vCPUs (Intel Xeon Platinum 8488C).", "Our DFT code, r²SCAN DFPT Γ-point phonons, permittivity and Born charges with their ground state (10 atoms, 120 k-points, 7×7×7 k-mesh for the density and further k-points of its own for the field's response): 11 s on one H100 GPU.", "pydefect, finite-size charge corrections, 9 runs: 2 to 4 s each on 4 vCPUs (Intel Xeon), summing to 22 s.", "Its runs, timed or not, include those on the perfect crystal, and the semilocal search for the defect's structures."]}}